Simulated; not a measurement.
{"material": "amorphous Al₇₆Hf₁₇Si₇ oxynitride with 8% N", "nominal_atomic_percent": {"Al": 29.71, "Hf": 6.65, "N": 4.87, "O": 56.03, "Si": 2.74}, "how_its_cells_were_made": "The learned potential PET-MAD-S 1.6 cooled 6 melts of about 101 atoms (starting temperature 3100 to 3800 K) at 69 to 83 K/ps, with its pressure corrected to DFT's, to 45% of their starting temperature, and then to 300 K in a few ps. VASP, in r²SCAN+rVV10 without spin, then relaxed each glass's atoms and volume at 0 K. Springs kept the hot anions from pairing. So fast a quench leaves more disorder than a real glass has, and the composition may really crystallise or unmix.", "cell": "Number 2 of 6. One cell's values scatter about the glass's.", "atoms_in_the_cell": {"Al": 31, "Hf": 6, "N": 5, "O": 57, "Si": 3}, "structure": {"method": "A learned potential's quench, last relaxed in r²SCAN+rVV10 by our DFT code.", "cubic_cell_side_angstrom": 10.444, "positions_angstrom": {"Al": [[9.0, 8.78, 6.2], [1.37, 5.24, 9.37], [1.34, 0.41, 1.55], [6.66, 10.31, 0.53], [1.57, 8.75, 6.23], [4.43, 8.05, 7.81], [9.93, 8.22, 1.56], [9.99, 7.14, 4.01], [7.22, 3.97, 4.17], [7.05, 8.46, 2.66], [6.62, 10.28, 7.68], [9.8, 4.48, 1.93], [6.42, 6.68, 5.22], [5.39, 7.33, 0.61], [4.3, 1.78, 1.29], [4.26, 10.41, 9.64], [3.74, 2.76, 9.0], [7.43, 5.29, 1.87], [10.34, 3.09, 7.79], [3.7, 6.44, 5.65], [1.97, 1.09, 4.73], [1.48, 3.12, 0.78], [5.15, 9.4, 5.14], [1.65, 0.82, 7.87], [4.79, 5.84, 2.62], [4.49, 3.33, 3.73], [9.15, 1.94, 0.14], [2.0, 8.5, 9.87], [5.59, 2.05, 6.19], [10.34, 10.13, 3.86], [6.48, 1.15, 3.51]], "Hf": [[8.9, 4.86, 9.73], [9.65, 9.69, 8.93], [1.85, 4.69, 4.08], [2.54, 8.28, 2.96], [9.23, 5.44, 6.44], [8.9, 1.52, 5.76]], "N": [[10.42, 5.0, 8.13], [5.37, 6.73, 6.77], [4.91, 2.83, 10.41], [2.83, 2.72, 4.74], [4.25, 2.62, 7.24]], "O": [[2.06, 9.27, 1.03], [1.93, 6.82, 9.64], [0.37, 4.53, 0.28], [5.33, 4.75, 8.69], [1.62, 2.66, 7.26], [5.09, 1.97, 2.8], [0.42, 1.62, 0.45], [9.89, 8.34, 10.27], [0.89, 3.81, 2.53], [2.57, 1.85, 1.47], [8.86, 10.05, 5.0], [4.79, 0.16, 0.87], [4.72, 5.58, 0.7], [7.75, 5.83, 8.13], [9.4, 3.4, 6.26], [0.19, 1.3, 4.66], [3.65, 8.85, 9.21], [10.19, 9.98, 2.11], [6.1, 4.36, 2.79], [8.74, 3.25, 1.17], [7.79, 2.2, 4.18], [1.84, 0.02, 3.31], [4.96, 6.13, 4.38], [5.58, 0.64, 4.96], [9.09, 2.93, 9.09], [8.96, 5.92, 1.06], [6.64, 8.59, 0.81], [2.04, 0.06, 6.27], [7.39, 5.17, 5.48], [2.5, 6.6, 4.24], [8.06, 9.3, 7.61], [4.07, 7.53, 1.94], [3.63, 8.96, 4.48], [0.01, 8.62, 7.17], [7.02, 10.36, 2.42], [0.59, 8.6, 4.68], [2.83, 4.87, 6.11], [5.24, 9.44, 6.94], [5.98, 0.05, 9.24], [2.39, 3.76, 9.67], [3.06, 1.09, 9.04], [1.21, 9.86, 8.96], [3.52, 4.55, 2.9], [6.43, 6.73, 2.21], [6.99, 4.78, 0.15], [5.69, 3.32, 5.02], [7.1, 1.37, 6.91], [0.66, 7.24, 2.5], [8.71, 7.25, 5.48], [0.12, 5.64, 4.87], [10.18, 1.12, 7.65], [6.43, 8.37, 4.42], [8.57, 4.8, 3.22], [5.62, 7.27, 9.21], [2.91, 7.71, 6.77], [8.34, 0.4, 10.26], [8.75, 7.97, 2.9]], "Si": [[6.1, 6.08, 8.15], [5.44, 4.39, 10.29], [2.97, 3.24, 6.38]]}}, "density": {"method": "The volume that VASP's r²SCAN+rVV10 gave after the learned potential's quench.", "known_error": "It was 4% from the measured density (root mean square) in 45 oxide glasses and dense films.", "g_per_cm3": 4.33}, "thermal_conductivity": {"method": "Calculated by the harmonic theory of Allen and Feldman, in r²SCAN+rVV10 without spin, by our plane-wave PAW DFT code. That relaxed the cell's atoms again at its volume, to 0.003 eV/Å, and found its force constants by perturbation theory, at 500 eV and Γ. They were interpolated to 4×4×4 wavevectors, with the long-ranged forces of the Born charges. A mode's diffusivity sums its couplings to the others by the heat flux, and we gave that sum's delta function a Gaussian's standard deviation of 1.5 meV, which is four spacings of the lower half of the modes. The modes have Bose–Einstein statistics, and the structure is frozen at every temperature. Anharmonicity, the long free paths of sound waves, any electrons' heat and a film's interfaces are left out.", "known_error": "It usually reads low, and it failed its check on films. For about 55 bulk oxide glasses at room temperature, it gave a median 0.8 of the measured value, and 0.65 to 1.1 for eight in ten. About a quarter of those were measured as diffusivities, which we multiplied by our own heat capacities. For 19 oxide and nitride films the median was 0.8 too, but that range was 0.5 to 1.6, and it predicted the changes between one laboratory's films no better than assuming none. In–Zn and In–Ga–Zn oxides read 0.45 to 0.75, and no oxide of Hf or Zr could be checked. Other temperatures are nearly unchecked, and the cold values can be much lower still, as Si₃N₄'s was at 100 K.", "at_300_k_w_per_m_k": 1.11, "along_x_y_and_z_at_300_k_w_per_m_k": [1.08, 1.13, 1.14], "by_temperature_w_per_m_k": {"100 K": 0.418, "150 K": 0.664, "200 K": 0.859, "250 K": 1.01, "300 K": 1.11, "400 K": 1.26, "500 K": 1.34, "600 K": 1.39}}, "dielectric_response": {"method": "Perturbation theory in r²SCAN+rVV10 by our DFT code, on a shifted 2×2×2 mesh, with the ions' part from the harmonic modes at Γ. One soft mode can dominate that part in a cell.", "known_error": "These weren't themselves checked against measurements. In 356 oxide cells both constants were a median 2% above those of a method in VASP, whose static constant erred by about 25% against measured oxides. That one was 1.6 to 1.8 times too high for five of nine films with much La or Zr, and only 0.4 to 0.6 of the four highest measured constants, those of Nb₂O₅, SrTa₂O₆, LaLuO₃ and a bismuth borate.", "electronic_dielectric_constant": 3.17, "static_dielectric_constant": 10.1, "mean_born_charges_e": {"Al": 2.82, "Hf": 4.56, "N": -2.22, "O": -1.98, "Si": 3.08}}, "run_times": ["r²SCAN+rVV10 relaxation, perturbation theory with a field and Allen–Feldman sums in our DFT code (102 atoms): 378 s on 16 vCPUs (AMD EPYC)."]}